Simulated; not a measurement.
{"formula": "MgMoN2", "space_group": "P6_3/mmc", "property": "surface energy and band edges", "of": {"face": "(1 0 -1 1)", "terminations": ["Mg, with Mo at 0.20 Å beneath it as cut", "Mo, with N at 0.52 Å beneath it as cut"]}, "method": {"name": "r²SCAN on a slab, with HSE06 for the band edges that are marked so", "program": "dft", "known_error": "In our tests on ten faces, ionisation energies were on average 0.4 eV off in HSE06 and 0.8 in r²SCAN, and up to 1.1 and 1.7 too low (MgO), and seven faces' affinities 0.3 and 0.4 eV off on average, and up to 0.9 and 1.2; the surface energy is untested."}, "notes": ["The band edges given are the crystal's own.", "The surface stress is rough: in our test on one face of a metal, it went from 0.8 to 1.9 N/m with the mesh and the thickness.", "The cut breaks 15.9 Mg–N (2.15 Å), 12.7 Mo–Mo (2.91 Å) and 12.7 Mo–N (2.12 Å) bonds per nm², for the two new faces together.", "The slab's two sides differ, so its energy and stress are their means, and any pair of numbers is in the order of the terminations.", "The slab is bare and stoichiometric. A learned potential (PET-OMat) chose its cut and starting positions, from which r²SCAN relaxed it, with its middle held. A reconstruction may have been missed."], "caution": "Some of these results are doubtful; see the notes after them.", "structure": {"cell": {"a": 2.909, "c": 10.527}, "sites": [["Mg", "2a", 0, 0, 0], ["Mo", "2c", "1/3", "2/3", 0.25], ["N", "4f", "1/3", "2/3", 0.6275]], "relaxed_in": "r²SCAN", "starting_structure": "a measured one from the Crystallography Open Database", "slab": {"atoms": 64, "thickness_A": 19.6, "surface_cell": {"a": 2.91, "b": 10.92, "gamma": 82.3}}}, "values": {"mean_surface_energy_J_per_m2": 2.97, "ionisation_energy_eV": [3.23, 3.67], "electron_affinity_eV": [2.39, 2.82], "ionisation_energy_hse06_eV": [3.33, 3.84], "electron_affinity_hse06_eV": [2.09, 2.59], "work_function_eV": [3.66, 4.1], "mean_tensile_surface_stress_averaged_over_directions_N_per_m": 2.4, "outer_atoms_move_out_from_slab_middle_A": [{"Mg": -0.09}, {"Mo": -0.14}]}, "ground_state": {"method": "r²SCAN", "program": "dft", "energy_above_hull_meV_per_atom": 0, "magnetic_order": "none"}, "notes_on_the_results": {"notes": ["The slab has no gap, because its faces have states of their own or charge passes between them. Moments or a larger reconstruction could open a gap and lower the energy.", "In the slab's middle the Fermi level lies 0.4 eV under the crystal's gap. In a thick crystal, charge would pass between the face and the inside and bend the bands, so the ionisation energy and the affinity may be too low by about as much.", "HSE06 was run on a mesh that is coarse for a slab with no gap, so its band edges are less sure.", "Another cut of this face gives 2.97 J/m².", "The remaining notes are on the crystal's structure and ground state.", "At its size, the gap in r²SCAN is typically 20 to 40% too narrow, by our tests, and can be under half the real one."]}, "run_times": {"this_property": ["The learned potential PET-OMat, screening and relaxations of candidate slabs, 3 runs (at most 128 atoms): from 41 s (1 face) to 4.4 min (14 faces) on 16 vCPUs, summing to 6.0 min.", "r²SCAN relaxation in a fixed cell, 11 runs (cell with vacuum): from 26 s (32 atoms, 40 k-points, 3 steps) to 57 min (128 atoms, 26 k-points, 5 steps) on 16 vCPUs, summing to 2.1 h.", "r²SCAN single point, 12 runs: from 8 s (16 atoms, 1,463 k-points) to 21 min (128 atoms, 57 k-points, cell with vacuum) on 16 vCPUs, summing to 50 min.", "r²SCAN single point, 8 runs: from 17 s (16 atoms, 28 k-points, cell with vacuum) to 3.0 min (8 atoms, 2,565 k-points) on 4 vCPUs (Intel Xeon), summing to 7.7 min.", "r²SCAN single point with band energies (56 atoms, 30 k-points, bands at 27 k-points, cell with vacuum): 49 s on 16 vCPUs (AMD EPYC).", "r²SCAN single point with band energies, 2 runs (8 atoms, bands at 1 k-point): 3 s (300 k-points) and 9 s (243 k-points) on 4 vCPUs (Intel Xeon).", "HSE06 single point with band energies (8 atoms, 243 k-points, bands at 1 k-point): 13 s on 16 vCPUs (AMD EPYC).", "HSE06 single point, 4 runs: from 12 s (8 atoms, 243 k-points) to 21 min (40 atoms, 14 k-points, cell with vacuum) on 16 vCPUs, summing to 35 min.", "HSE06 single point, unfinished (80 atoms, 7 k-points, cell with vacuum): 5.0 h on 16 vCPUs (Intel Xeon).", "Together these used 138 vCPU-hours.", "These runs were for 4 cuts of its faces together."]}}